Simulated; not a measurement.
{"material": "amorphous Al₁O₁.₀₉N₀.₂₇ on 4H-SiC", "family": "amorphous insulators on GaN and silicon carbide", "design": {"channel": "4H-SiC", "host": "Al", "guest": "Al", "share": 0.4, "nitrogen": 0.2}, "what": "one cell of amorphous Al₁O₁.₀₉N₀.₂₇", "formula": "Al55N15O60", "method": "Quenched from the melt with the learned potential PET-MAD, which also gave the vibrations, and relaxed with its cell in r²SCAN (our DFT code). The gap with vibrations is from one snapshot, so its difference from the gap at rest is noisy. A gap is at Γ. It passes over one filled level for every 20 anions, and up to as many empty ones that are spread over fewer than ten atoms. Our DFT code is version 0.2.0, and VASP is version 6.6.1, in our patched build r10. PET-MAD gives forces in two ways, as the gradient of its energy and by a quicker direct prediction, which needn't agree with it. This cell was quenched with the gradient, and the glasses in the method's own check against measurements with the direct forces. The optical permittivity is from r²SCAN in VASP.", "check_against_measurements": {"summary": "Barriers for holes were compared with 18 photoemission values from three groups, mostly of simple oxides on GaN. A change of insulator within one group's values was 0.63 eV off, against 1.03 eV for predicting no change, but among the metal oxides alone it was hardly better than predicting no change. Barriers for electrons failed the same check (1.6 eV off, no better than no change), and oxynitrides, the interface's own dipole and the other properties are unchecked.", "properties": {"barrier for holes": {"bar": "missed, with an error in a change of 0.63 eV, where 0.5 was allowed and predicting no change gives 1.03", "least_change_taken_as_resolved": "0.65 eV"}}, "failed": {"barrier for electrons": "an error in a change of 1.63 eV, against a bar of 0.50 and 1.60 for predicting no change"}}, "known_limit": "Against 12 measured cases on GaN and SiC, ten of this method's conduction edges were within about 0.8 eV, as often high as low. MgO's was about 3 eV too low, and that of an oxide of Al and Ti 1.5 eV too high. So a change in the barrier for electrons between insulators was no better than predicting none.", "caveats": ["By our own rule, a cell is partly crystallised if its cations' strongest Bragg peak is over half a perfect crystal's. Glassy ones have 0.15 to 0.4 of it, and some lie between.", "The hybrid's gaps of these glasses can miss those of real films by about 2 eV either way. Silica's is 9.9 eV against a measured 8.9 (Afanas'ev and Stesmans, 2000), and MgO's barriers on GaN are 2.3 eV for holes and 0.1 for electrons, against a measured 1.2 and 2.8 (Supardan and colleagues, 2019)."], "quench_ps": 13.8, "partly_crystallised": false, "density_g_cm3": 2.839, "optical_permittivity_zz": 2.913, "gap_ev": {"r2scan": 3.292, "hse06": 4.159, "dielectric_dependent_pbe0": 5.713, "dielectric_dependent_pbe0_with_vibrations": 5.495}, "cations": {"Al": {"anions_around": 4.236, "median_bond_angstrom": 1.812}}, "largest_force_left_ev_angstrom": 0.028, "structure_from_learned_potential": {"lattice_angstrom": [[11.571, 0.0, 0.0], [0.0, 11.571, 0.0], [0.0, 0.0, 11.571]], "sites_fractional": [["Al", 0.4832, 0.7472, 0.1915], ["Al", 0.7509, 0.5221, 0.6601], ["Al", 0.2734, 0.05, 0.6048], ["O", 0.4346, 0.6208, 0.1415], ["O", 0.0289, 0.341, 0.6469], ["Al", 0.8637, 0.9263, 0.1452], ["Al", 0.674, 0.3352, 0.2716], ["Al", 0.9652, 0.6729, 0.2915], ["N", 0.2734, 0.1895, 0.675], ["N", 0.1769, 0.0322, 0.9003], ["O", 0.158, 0.3721, 0.3028], ["Al", 0.2221, 0.167, 0.8291], ["O", 0.8919, 0.3019, 0.8714], ["O", 0.0992, 0.2557, 0.847], ["O", 0.0191, 0.4064, 0.0841], ["N", 0.2981, 0.7765, 0.5172], ["O", 0.1133, 0.6668, 0.5632], ["Al", 0.0223, 0.0794, 0.5514], ["Al", 0.8823, 0.2, 0.1691], ["N", 0.2472, 0.4131, 0.5383], ["Al", 0.1675, 0.3692, 0.1468], ["N", 0.7604, 0.3459, 0.6488], ["O", 0.637, 0.7149, 0.239], ["O", 0.0659, 0.6796, 0.1617], ["O", 0.1551, 0.7944, 0.7611], ["Al", 0.2691, 0.4424, 0.3873], ["O", 0.8544, 0.5938, 0.2284], ["O", 0.0502, 0.5913, 0.3837], ["O", 0.3391, 0.8249, 0.8955], ["Al", 0.4959, 0.3999, 0.4723], ["O", 0.8207, 0.5139, 0.7987], ["O", 0.5583, 0.1636, 0.7641], ["O", 0.2938, 0.6084, 0.723], ["Al", 0.0081, 0.7711, 0.7828], ["O", 0.8775, 0.5244, 0.5659], ["O", 0.7761, 0.7532, 0.8473], ["Al", 0.2323, 0.9113, 0.8233], ["O", 0.5158, 0.9429, 0.5743], ["O", 0.5079, 0.2836, 0.5755], ["Al", 0.6641, 0.9764, 0.5373], ["Al", 0.8243, 0.886, 0.9249], ["O", 0.7552, 0.0145, 0.8572], ["Al", 0.6105, 0.7935, 0.3712], ["Al", 0.5222, 0.458, 0.8277], ["O", 0.9297, 0.7244, 0.6639], ["O", 0.4324, 0.2371, 0.142], ["O", 0.7565, 0.9205, 0.6478], ["Al", 0.3252, 0.1897, 0.0372], ["Al", 0.8775, 0.8776, 0.3955], ["Al", 0.0844, 0.9919, 0.0219], ["O", 0.3896, 0.047, 0.0629], ["Al", 0.1767, 0.6749, 0.4183], ["Al", 0.1, 0.8339, 0.1952], ["Al", 0.7883, 0.7742, 0.6922], ["N", 0.9313, 0.1222, 0.6703], ["Al", 0.8513, 0.0112, 0.7366], ["O", 0.9393, 0.9391, 0.016], ["O", 0.5191, 0.9507, 0.8531], ["Al", 0.9752, 0.2469, 0.755], ["O", 0.6141, 0.0659, 0.0263], ["O", 0.2405, 0.6327, 0.9619], ["N", 0.7187, 0.9095, 0.4021], ["N", 0.9999, 0.9808, 0.4255], ["Al", 0.4313, 0.2426, 0.7229], ["O", 0.636, 0.1913, 0.2496], ["Al", 0.0278, 0.2759, 0.9812], ["O", 0.4073, 0.3948, 0.7482], ["Al", 0.048, 0.2916, 0.3763], ["Al", 0.7643, 0.3651, 0.8163], ["O", 0.9896, 0.6798, 0.9113], ["Al", 0.4708, 0.892, 0.7188], ["Al", 0.4095, 0.6688, 0.44], ["O", 0.3303, 0.9514, 0.7085], ["O", 0.3015, 0.0024, 0.458], ["O", 0.5512, 0.7311, 0.4972], ["Al", 0.1724, 0.2927, 0.5952], ["O", 0.5865, 0.4185, 0.1711], ["N", 0.7734, 0.5586, 0.0362], ["O", 0.1356, 0.9829, 0.597], ["O", 0.5847, 0.9921, 0.2284], ["Al", 0.1631, 0.9155, 0.4559], ["O", 0.3529, 0.2146, 0.8903], ["N", 0.3046, 0.43, 0.1131], ["O", 0.1761, 0.2371, 0.0658], ["O", 0.41, 0.3863, 0.3436], ["O", 0.4467, 0.5636, 0.914], ["Al", 0.4305, 0.3833, 0.1911], ["Al", 0.9974, 0.0564, 0.2877], ["O", 0.2916, 0.5928, 0.3642], ["N", 0.7543, 0.8362, 0.0732], ["Al", 0.6967, 0.0595, 0.3201], ["Al", 0.3476, 0.5568, 0.0405], ["Al", 0.9001, 0.3754, 0.5657], ["O", 0.952, 0.1644, 0.0431], ["O", 0.9317, 0.8993, 0.8032], ["O", 0.6418, 0.3634, 0.4187], ["Al", 0.1117, 0.6938, 0.0136], ["Al", 0.6601, 0.2627, 0.5499], ["O", 0.916, 0.3347, 0.4249], ["O", 0.008, 0.204, 0.2618], ["O", 0.1063, 0.1982, 0.4867], ["O", 0.7107, 0.6696, 0.6235], ["O", 0.4785, 0.7394, 0.7309], ["Al", 0.4044, 0.8862, 0.4623], ["O", 0.5042, 0.8404, 0.0701], ["Al", 0.6117, 0.0729, 0.8701], ["Al", 0.7511, 0.6836, 0.1427], ["Al", 0.6545, 0.4509, 0.0362], ["Al", 0.2255, 0.7193, 0.6443], ["O", 0.0885, 0.9909, 0.1839], ["N", 0.8387, 0.0565, 0.234], ["Al", 0.3433, 0.4855, 0.6381], ["O", 0.6017, 0.5259, 0.7194], ["N", 0.4492, 0.8058, 0.3318], ["Al", 0.8373, 0.6206, 0.901], ["O", 0.8084, 0.342, 0.184], ["Al", 0.8835, 0.4729, 0.1342], ["Al", 0.528, 0.118, 0.1489], ["Al", 0.6273, 0.9248, 0.0974], ["Al", 0.422, 0.926, 0.9752], ["N", 0.6322, 0.3751, 0.9067], ["O", 0.933, 0.8309, 0.2456], ["O", 0.8978, 0.7333, 0.4299], ["O", 0.1427, 0.8416, 0.0444], ["O", 0.1514, 0.8107, 0.3394], ["Al", 0.5547, 0.6437, 0.6264], ["N", 0.4568, 0.5417, 0.5371], ["Al", 0.9666, 0.64, 0.5303], ["O", 0.6829, 0.1207, 0.4829], ["Al", 0.3656, 0.6766, 0.8442]]}, "structure_after_r2scan": {"lattice_angstrom": [[11.607, 0.185, 0.34], [0.185, 11.605, -0.037], [0.34, -0.037, 11.538]], "sites_fractional": [["Al", 0.504, 0.7254, 0.1834], ["Al", 0.7474, 0.5234, 0.6592], ["Al", 0.2818, 0.0464, 0.5992], ["O", 0.4952, 0.6009, 0.097], ["O", 0.0257, 0.3384, 0.6523], ["Al", 0.8569, 0.9286, 0.1496], ["Al", 0.6777, 0.3383, 0.2705], ["Al", 0.9652, 0.6729, 0.2907], ["N", 0.2743, 0.1869, 0.6691], ["N", 0.1627, 0.04, 0.897], ["O", 0.1606, 0.37, 0.307], ["Al", 0.2192, 0.1662, 0.8241], ["O", 0.8741, 0.2981, 0.8752], ["O", 0.1014, 0.2676, 0.8492], ["O", 0.0269, 0.41, 0.0867], ["N", 0.3036, 0.7749, 0.5129], ["O", 0.1123, 0.6751, 0.5553], ["Al", 0.0258, 0.0752, 0.5471], ["Al", 0.8902, 0.2003, 0.1673], ["N", 0.2464, 0.4121, 0.5426], ["Al", 0.1769, 0.3841, 0.1526], ["N", 0.7567, 0.3478, 0.6522], ["O", 0.6493, 0.6981, 0.2405], ["O", 0.0742, 0.6843, 0.1657], ["O", 0.1517, 0.797, 0.7613], ["Al", 0.2685, 0.4372, 0.3902], ["O", 0.866, 0.5945, 0.2197], ["O", 0.0506, 0.5917, 0.3807], ["O", 0.3336, 0.8263, 0.8965], ["Al", 0.4969, 0.3964, 0.471], ["O", 0.8114, 0.517, 0.7967], ["O", 0.5576, 0.1632, 0.764], ["O", 0.2834, 0.6098, 0.7189], ["Al", 0.0049, 0.7678, 0.7836], ["O", 0.8793, 0.5233, 0.5661], ["O", 0.7721, 0.7561, 0.852], ["Al", 0.2226, 0.9121, 0.8315], ["O", 0.5235, 0.9419, 0.5895], ["O", 0.509, 0.2833, 0.5759], ["Al", 0.6675, 0.977, 0.5422], ["Al", 0.8204, 0.8892, 0.9273], ["O", 0.7492, 0.0134, 0.8565], ["Al", 0.6168, 0.7831, 0.3668], ["Al", 0.5175, 0.4574, 0.8195], ["O", 0.9276, 0.7179, 0.6694], ["O", 0.4315, 0.2325, 0.1346], ["O", 0.7656, 0.9212, 0.6444], ["Al", 0.3298, 0.1792, 0.0322], ["Al", 0.8697, 0.877, 0.4037], ["Al", 0.0651, 0.0109, 0.0222], ["O", 0.3647, 0.035, 0.0591], ["Al", 0.172, 0.6739, 0.4071], ["Al", 0.0969, 0.8402, 0.1919], ["Al", 0.785, 0.7744, 0.6955], ["N", 0.9457, 0.1189, 0.6808], ["Al", 0.8549, 0.0112, 0.7364], ["O", 0.9271, 0.9488, 0.0154], ["O", 0.5157, 0.9476, 0.8566], ["Al", 0.9736, 0.2464, 0.7669], ["O", 0.6016, 0.065, 0.0272], ["O", 0.2431, 0.6363, 0.9691], ["N", 0.7098, 0.9065, 0.3991], ["N", 0.963, 0.9928, 0.4347], ["Al", 0.4286, 0.2405, 0.7233], ["O", 0.6336, 0.1971, 0.2565], ["Al", 0.0582, 0.2779, 0.9956], ["O", 0.4026, 0.394, 0.7473], ["Al", 0.0496, 0.2853, 0.3754], ["Al", 0.7542, 0.37, 0.8238], ["O", 0.9864, 0.6777, 0.9135], ["Al", 0.4642, 0.8913, 0.7276], ["Al", 0.4061, 0.6603, 0.4323], ["O", 0.3233, 0.9497, 0.711], ["O", 0.34, 0.9917, 0.4582], ["O", 0.5454, 0.7428, 0.5009], ["Al", 0.1703, 0.2898, 0.5942], ["O", 0.586, 0.4143, 0.1772], ["N", 0.7709, 0.5604, 0.0371], ["O", 0.1491, 0.98, 0.567], ["O", 0.5805, 0.9995, 0.2339], ["Al", 0.2162, 0.8983, 0.4491], ["O", 0.35, 0.2075, 0.8825], ["N", 0.3142, 0.4492, 0.129], ["O", 0.192, 0.2533, 0.0692], ["O", 0.4112, 0.3765, 0.347], ["O", 0.436, 0.5675, 0.895], ["Al", 0.4345, 0.3758, 0.1932], ["Al", 0.9834, 0.0565, 0.2961], ["O", 0.2916, 0.5872, 0.3614], ["N", 0.7511, 0.8394, 0.0793], ["Al", 0.6936, 0.062, 0.3249], ["Al", 0.3594, 0.5584, 0.033], ["Al", 0.9006, 0.3724, 0.5725], ["O", 0.9778, 0.1626, 0.0432], ["O", 0.9291, 0.8969, 0.8038], ["O", 0.6463, 0.3654, 0.4199], ["Al", 0.1073, 0.6978, 0.013], ["Al", 0.6636, 0.2661, 0.5529], ["O", 0.918, 0.3316, 0.4311], ["O", 0.0078, 0.2012, 0.2622], ["O", 0.1117, 0.1962, 0.4835], ["O", 0.7054, 0.6751, 0.6272], ["O", 0.4657, 0.7387, 0.7275], ["Al", 0.4348, 0.8675, 0.4756], ["O", 0.5031, 0.8358, 0.0748], ["Al", 0.6046, 0.0703, 0.8693], ["Al", 0.7655, 0.6858, 0.1395], ["Al", 0.6217, 0.4909, 0.0423], ["Al", 0.2207, 0.7207, 0.6386], ["O", 0.0776, 0.993, 0.1847], ["N", 0.833, 0.0645, 0.2306], ["Al", 0.3393, 0.4838, 0.6382], ["O", 0.5948, 0.523, 0.7056], ["N", 0.456, 0.7818, 0.3251], ["Al", 0.8333, 0.6204, 0.8991], ["O", 0.8154, 0.3406, 0.1854], ["Al", 0.8798, 0.4701, 0.1264], ["Al", 0.5413, 0.1304, 0.1593], ["Al", 0.6178, 0.9265, 0.1014], ["Al", 0.4164, 0.9169, 0.9805], ["N", 0.6194, 0.3975, 0.9162], ["O", 0.9287, 0.8324, 0.247], ["O", 0.894, 0.7318, 0.4328], ["O", 0.1276, 0.8463, 0.0346], ["O", 0.1586, 0.8161, 0.3346], ["Al", 0.55, 0.645, 0.6228], ["N", 0.4559, 0.5431, 0.5314], ["Al", 0.9663, 0.6388, 0.5304], ["O", 0.6838, 0.1202, 0.4851], ["Al", 0.3521, 0.6787, 0.8372]]}, "run_times": ["r²SCAN and HSE06 on the channel's crystal in our DFT code (8 atoms): 8 s on 16 vCPUs (Intel Xeon).", "melt and quench of the insulator on the channel with PET-MAD, 10 runs (297 atoms): 1,316 to 2,734 s each on 16 vCPUs (AMD EPYC).", "r²SCAN relaxation of the stack in our DFT code, 10 runs (393 atoms): 137 to 563 s each on 16 vCPUs (AMD EPYC, Intel Xeon).", "melt, quench and vibrations of the glass with PET-MAD, on its energy's gradient, 6 runs (130 atoms): 3,386 to 4,934 s each on 4 vCPUs (Intel Xeon).", "r²SCAN relaxation of the glass in our DFT code, 6 runs (130 atoms): 61 to 313 s each on 16 vCPUs (AMD EPYC, Intel Xeon).", "levels of the glass in our DFT code, once with HSE06 and twice with dielectric-dependent PBE0, 6 runs (130 atoms): 132 to 241 s each on 16 vCPUs (AMD EPYC)."]}